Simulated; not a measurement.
{"formula": "Al2O3", "space_group": "R-3c", "property": "the electronic and static permittivities, Born charges and optical vibrations at Γ", "method": {"name": "the dielectric response, starting from the crystal as relaxed in r²SCANh", "program": "our DFT code", "run_in": "r²SCANh", "as_run": ["Our DFT code calculated the response to a field and the vibrations at Γ by perturbation theory in r²SCANh, for the relaxed crystal."], "by_quantity": ["birefringence: r²SCANh, of the electrons alone, at long wavelengths; in size", "refractive index: r²SCANh, of the electrons alone, at long wavelengths"], "in_general": "Perturbation theory gives the electronic permittivity and, except in most magnets, the Born charges. Where it can't take the ground state's functional, another stands in. Harmonic vibrations give the ions' part. Against measurements, r²SCAN's electronic permittivity was typically 5% off (HSE06's 2%), at worst 31% high or 66% low, and the top frequency 3%. Across 120 crystals, r²SCAN's static permittivity was typically 4% off below 20, and 21% above. Our DFT code gives the electrons' response and force constants. A repeat uses VASP. Our own scripts take slopes where runs give only forces or Berry phases, impose symmetry and sum rules, find the modes, and apply Gonze and Lee's formulas."}, "notes": ["Our DFT code calculated the response to a field and the vibrations at Γ by perturbation theory in r²SCANh, for the relaxed crystal."], "structure": {"cell": {"a": 4.745, "c": 12.96}, "sites": [["Al", "12c", 0, 0, 0.1481], ["O", "18e", 0.3064, 0, 0.25]], "relaxed_in": "r²SCANh", "starting_structure": "a measured one from the Crystallography Open Database"}, "values": {"electronic_permittivity": 2.99, "static_permittivity": 9.8, "refractive_index": 1.73, "birefringence": 0.006, "lowest_optical_vibration_at_Γ_in_cm⁻¹": 311, "highest_vibration_at_Γ_without_the_longitudinal_shift_in_cm⁻¹": 769, "highest_vibration_at_Γ_with_the_longitudinal_shift_in_cm⁻¹": 920}, "notes_on_the_results": {"notes": ["Electronic permittivity ε∞, with the ions held: 3.00 in the plane of a and b and 2.98 along c, with a mean of 2.99. Well below the gap and above the vibrations, the mean gives a refractive index of 1.730, and the birefringence is 0.006, with the lower index for a field along c.", "Born charges in e, as means over directions: Al +2.97, O −1.98 (principal values −2.24, −2.09 and −1.62).", "Static permittivity, with the ions free and the cell held: 9.10 in the plane of a and b and 11.1 along c, with a mean of 9.76. Of the 6.76 that the ions add to the mean, 2.14 comes from the vibration at 405 cm⁻¹ (kinetic energy 64% O and 36% Al), 2.01 from that at 578 cm⁻¹ (73% O and 27% Al) and 1.79 from that at 446 cm⁻¹ (59% O and 41% Al). The lowest vibration that adds 0.1 or more is at 389 cm⁻¹ (73% Al and 27% O), and adds 0.16. The polar vibrations' mean frequency, weighted by what each adds and taken over inverse squares, is 467 cm⁻¹.", "Optical vibrations at Γ, without the longitudinal shift, run from 311 to 769 cm⁻¹, and number 27. The lowest one's kinetic energy is 98% Al, and the highest one's 99% O. With the field that a long polar wave brings, the highest frequency in any direction is 920 cm⁻¹, and that vibration's kinetic energy is 54% O and 46% Al."]}, "run_times": {"this_calculation": ["Our DFT code, r²SCANh DFPT Γ-point phonons with their ground state (10 atoms, 100 k-points): 6.9 min on 16 vCPUs (Intel Xeon).", "Our DFT code, r²SCANh single point (10 atoms, 3×3×3 k-mesh): 7 s on 16 vCPUs (Intel Xeon).", "Our DFT code, r²SCANh DFPT permittivity and Born charges with their ground state (10 atoms, 3×3×3 k-mesh): 14 s on 16 vCPUs (Intel Xeon).", "Together these used 1.9 vCPU-hours."]}}